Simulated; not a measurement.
{"material": "amorphous SiO₂/largely crystalline HfO₂ with an oxide layer of 75% Nb and 25% Zr", "family": "dipole layers between amorphous silica and largely crystalline hafnia", "design": {"dopant": "Nb", "codopant": "Zr", "share": 25}, "added_cations_1e14_per_cm2": {"Nb": 5.44, "Zr": 1.81}, "method": "Learned potentials made this structure. NEP89 quenched the two films, and PET-MAD relaxed them, and then, with every mass set to 25 u, melted the middle of the stack at 5000 K, held it at 3200 K for 4.5 ps, cooled it to 1400 K in 9 ps and then to 100 K, and relaxed it. r²SCAN at 500 eV (PAW, Γ point, dipole correction) then relaxed it for up to 12 steps, towards 0.12 eV/Å. Atoms tagged 0 stayed where the potentials put them, and those tagged 2 moved as one body. The undoped stacks' and crystalline oxides' values were calculated beforehand in the DFT code, with the same PAW files. A threshold shift is the vacuum step of a blank, which is the same stack with a layer of HfO₂, less this stack's.", "check_against_measurements": "This method missed its check: for six elements, differences between mean shifts were 0.32 V off, where 0.25 was allowed and predicting no change gives 0.44. That supports a large change's direction, and not its size. The other quantities are unchecked. No measured shift was compared for Nb. No measured shift was compared for Zr.", "limits": "There is no silicon channel, gate metal or fixed charge, and the layer was put at the interface by hand. The potentials have no explicit long-range electrostatics. PET-MAD's energies favour large dipoles more than r²SCAN's do, so it probably exaggerates differences between layers. The slab's free faces can set its gap. The melt's height is fixed by an assumed volume for each oxide, which the added thickness mostly repeats.", "note": "This is one small glass. Its step scatters from glass to glass by 0.6 to 1.2 V, depending on the layer, so only the mean of many is a prediction. A state's shares are as the DFT code divides it among the atoms, and another division would give other shares.", "zero_of_the_shifts": "The blank only adds HfO₂ to HfO₂, which should shift nothing, yet its vacuum step lies 0.26 ± 0.05 V from that of the stack with no layer, for an unknown cause. So the zero of these shifts is unsure by about that much, and those from the blank were mostly more negative than the measured ones. This layer's mean shift is negative from the blank and positive from the stack with no layer, so the calculation doesn't show which way it moves a threshold.", "threshold_shift_of_all_cells_V": {"mean": -0.156, "standard_error": 0.06, "cells": 126, "mean_from_the_stack_with_no_layer": 0.112}, "r2SCAN": {"vacuum_step_hafnia_less_silica_eV": -1.745, "slab_gap_eV": 2.952, "highest_filled_state_shares": {"Si": 0.0, "O": 0.94, "Hf": 0.04, "Zr": 0.0, "Nb": 0.01}, "lowest_empty_state_shares": {"Si": 0.0, "O": 0.32, "Hf": 0.05, "Zr": 0.02, "Nb": 0.61}, "threshold_shift_V": 0.34, "largest_force_left_eV_per_angstrom": 0.108, "dopants": {"Nb": {"effective_coordination_number": 4.85, "oxygen_bond_angstrom": 1.938, "share_of_its_oxygens_on_Si": 0.07, "share_of_its_oxygens_on_Hf": 0.71}, "Zr": {"effective_coordination_number": 5.71, "oxygen_bond_angstrom": 2.118, "share_of_its_oxygens_on_Si": 0.09, "share_of_its_oxygens_on_Hf": 0.55}}, "Si_O_Si_bridges": 46, "oxygens_on_one_Si": 4, "O_O_bonds": 0}, "structure_from_the_learned_potentials": {"cell_angstrom": [10.5, 10.5, 30.0], "elements": "Si O Si O O Si Si O Si O O O O Si O Si O O O O Si O Si O O Si Si Si O O O O Si O O Si O O O Si O O O Si O Si O O O O O O O Si Si O O O O O O O Si Si Si O Si O O Si O O O Hf O O O Hf Hf O Hf O O O O O O O O O O Hf O O O Hf O O O Hf O O O O O Hf O O O Hf O Hf O Hf Hf O Hf O O O O O Hf Hf O Hf Hf O O O Hf O Hf Hf O O Hf O O O Hf O Hf Hf O O O O O Zr O O Zr Nb O Nb O O O O O O Nb O Nb O O Nb O O Nb", "tags": "000011000110111111111010000111101010110101001101010011001110000000001100122111212212122122211111112122112221221221221211122211112212211221222111111111111111111111111111111", "positions_angstrom": [[4.75, 7.036, 8.84], [2.42, 5.132, 6.094], [0.911, 1.338, 6.359], [9.968, 1.146, 5.59], [8.308, 0.449, 12.119], [7.239, 5.579, 9.521], [4.015, 5.354, 6.472], [6.361, 6.863, 9.05], [9.177, 10.267, 6.023], [10.112, 7.543, 9.85], [5.621, 0.597, 12.003], [8.077, 5.046, 8.193], [0.266, 2.779, 14.88], [4.227, 0.641, 11.172], [6.245, 4.635, 10.433], [0.669, 8.039, 12.527], [2.778, 4.372, 10.556], [3.206, 9.612, 15.678], [4.538, 0.725, 9.58], [1.964, 8.957, 9.572], [1.66, 4.86, 9.519], [4.184, 5.686, 8.081], [2.967, 8.474, 10.758], [8.884, 2.545, 8.305], [4.571, 6.675, 5.684], [6.017, 2.934, 6.447], [1.333, 4.062, 6.688], [7.034, 1.248, 11.552], [2.003, 7.608, 11.706], [5.118, 5.453, 15.471], [3.482, 9.77, 11.537], [9.097, 10.41, 7.663], [1.125, 2.276, 13.578], [2.568, 8.235, 5.703], [3.309, 1.914, 11.476], [8.727, 3.839, 7.331], [0.033, 9.468, 12.074], [7.064, 1.219, 9.921], [7.56, 3.459, 6.242], [9.849, 6.241, 10.807], [10.188, 4.301, 6.694], [7.016, 2.772, 12.074], [1.618, 2.688, 5.853], [0.97, 7.788, 9.056], [1.831, 6.4, 9.048], [9.886, 0.415, 11.69], [4.386, 8.223, 7.78], [0.142, 1.61, 12.46], [6.209, 0.022, 7.699], [9.897, 0.705, 10.087], [0.701, 8.116, 7.521], [10.209, 9.089, 5.502], [1.903, 3.554, 12.886], [3.141, 3.477, 11.847], [6.171, 10.5, 6.069], [0.667, 1.459, 7.959], [8.294, 5.948, 10.68], [4.588, 3.995, 12.386], [4.155, 7.495, 10.264], [5.818, 1.536, 5.607], [7.659, 10.104, 5.493], [1.819, 3.884, 8.209], [4.148, 8.184, 6.157], [5.887, 1.155, 8.808], [1.2, 8.951, 6.217], [4.926, 4.071, 6.054], [9.696, 1.158, 8.549], [5.078, 9.391, 5.567], [0.202, 4.938, 10.294], [6.165, 4.149, 12.002], [1.77, 10.483, 6.229], [5.759, 2.565, 8.017], [4.399, 7.951, 19.807], [4.271, 2.538, 24.083], [0.271, 9.542, 22.494], [7.497, 2.958, 15.069], [9.159, 6.157, 18.585], [7.971, 0.7, 19.147], [6.937, 7.788, 22.98], [1.721, 5.919, 15.494], [4.274, 6.037, 24.082], [3.128, 0.789, 24.505], [9.347, 9.606, 18.676], [5.57, 7.787, 24.452], [6.109, 4.185, 20.025], [0.273, 6.04, 22.494], [5.522, 9.541, 22.496], [9.474, 0.797, 20.556], [0.318, 4.288, 24.449], [8.047, 2.538, 22.691], [8.05, 6.039, 22.689], [5.364, 6.16, 20.342], [3.989, 4.484, 17.783], [9.359, 7.911, 20.511], [3.387, 5.707, 19.886], [5.487, 9.63, 20.426], [9.054, 1.103, 17.147], [1.494, 0.721, 20.853], [8.378, 4.289, 24.502], [2.592, 7.655, 19.061], [5.519, 2.54, 22.496], [3.13, 7.789, 24.504], [0.833, 2.567, 19.002], [1.402, 7.77, 20.84], [0.268, 2.537, 22.492], [9.523, 2.537, 24.079], [3.127, 4.289, 24.507], [1.123, 6.085, 18.773], [5.569, 4.287, 24.452], [9.526, 9.538, 24.083], [6.732, 9.546, 18.861], [9.522, 6.037, 24.08], [0.321, 0.79, 24.451], [5.199, 2.968, 18.485], [1.686, 4.289, 22.978], [2.8, 9.539, 22.692], [2.481, 0.998, 19.003], [5.522, 6.038, 22.495], [0.538, 9.868, 15.71], [6.656, 7.752, 20.886], [1.569, 4.176, 17.239], [8.38, 0.79, 24.507], [4.273, 9.539, 24.081], [6.936, 0.789, 22.981], [3.988, 1.658, 17.596], [0.196, 9.602, 20.364], [7.917, 7.888, 18.935], [6.794, 0.688, 20.826], [2.797, 2.539, 22.694], [2.8, 6.038, 22.692], [3.329, 1.105, 15.679], [5.57, 0.79, 24.454], [1.686, 0.788, 22.977], [9.287, 9.482, 16.583], [1.673, 9.516, 18.887], [8.048, 9.539, 22.698], [1.688, 7.788, 22.978], [6.546, 1.498, 17.77], [8.379, 7.786, 24.506], [0.32, 7.79, 24.45], [6.935, 4.288, 22.978], [6.707, 6.235, 18.841], [10.377, 6.2, 20.426], [10.072, 2.749, 20.553], [8.475, 5.653, 15.614], [6.805, 5.012, 13.25], [1.696, 1.206, 17.036], [5.342, 1.125, 15.226], [3.406, 2.903, 19.713], [0.03, 5.738, 16.825], [2.216, 1.202, 14.051], [6.675, 4.061, 17.36], [0.119, 2.384, 16.82], [3.316, 4.935, 15.997], [0.097, 7.718, 16.758], [7.936, 4.563, 18.725], [8.31, 2.719, 19.359], [1.226, 8.024, 14.013], [9.438, 4.03, 17.45], [7.982, 8.086, 16.994], [1.206, 4.346, 20.797], [9.088, 4.609, 20.573], [1.76, 8.436, 15.75], [3.334, 3.303, 15.314], [2.288, 4.278, 19.108], [4.067, 0.239, 19.843], [10.146, 6.789, 12.302], [6.963, 4.796, 15.155], [7.892, 10.311, 15.283], [2.877, 7.464, 17.146], [7.02, 1.301, 15.886]]}, "structure_after_r2SCAN": {"cell_angstrom": [10.5, 10.5, 30.0], "elements": "Si O Si O O Si Si O Si O O O O Si O Si O O O O Si O Si O O Si Si Si O O O O Si O O Si O O O Si O O O Si O Si O O O O O O O Si Si O O O O O O O Si Si Si O Si O O Si O O O Hf O O O Hf Hf O Hf O O O O O O O O O O Hf O O O Hf O O O Hf O O O O O Hf O O O Hf O Hf O Hf Hf O Hf O O O O O Hf Hf O Hf Hf O O O Hf O Hf Hf O O Hf O O O Hf O Hf Hf O O O O O Zr O O Zr Nb O Nb O O O O O O Nb O Nb O O Nb O O Nb", "tags": "000011000110111111111010000111101010110101001101010011001110000000001100122111212212122122211111112122112221221221221211122211112212211221222111111111111111111111111111111", "positions_angstrom": [[4.75, 7.036, 8.84], [2.42, 5.132, 6.094], [0.911, 1.338, 6.359], [9.968, 1.146, 5.59], [8.264, 0.437, 12.11], [7.23, 5.572, 9.522], [4.015, 5.354, 6.472], [6.361, 6.863, 9.05], [9.177, 10.267, 6.023], [10.11, 7.534, 9.846], [5.581, 0.695, 12.008], [8.077, 5.046, 8.193], [0.128, 2.804, 14.918], [4.195, 0.654, 11.164], [6.214, 4.652, 10.444], [0.648, 8.048, 12.537], [2.736, 4.347, 10.576], [2.976, 9.648, 15.866], [4.528, 0.753, 9.578], [1.961, 8.948, 9.597], [1.642, 4.852, 9.521], [4.184, 5.686, 8.081], [2.969, 8.462, 10.778], [8.884, 2.545, 8.305], [4.571, 6.675, 5.684], [6.017, 2.934, 6.447], [1.333, 4.062, 6.688], [7.017, 1.286, 11.55], [2.009, 7.63, 11.758], [4.9, 5.496, 15.534], [3.527, 9.748, 11.537], [9.097, 10.41, 7.663], [1.016, 2.293, 13.628], [2.568, 8.235, 5.703], [3.185, 1.856, 11.48], [8.727, 3.839, 7.331], [-0.008, 9.463, 12.067], [7.055, 1.235, 9.923], [7.56, 3.459, 6.242], [9.836, 6.236, 10.802], [10.188, 4.301, 6.694], [7.048, 2.813, 12.072], [1.618, 2.688, 5.853], [0.97, 7.788, 9.056], [1.826, 6.397, 9.066], [9.844, 0.413, 11.691], [4.386, 8.223, 7.78], [0.067, 1.603, 12.5], [6.209, 0.022, 7.699], [9.888, 0.719, 10.094], [0.701, 8.116, 7.521], [10.209, 9.089, 5.502], [1.84, 3.533, 12.91], [3.068, 3.423, 11.853], [6.171, 10.5, 6.069], [0.667, 1.459, 7.959], [8.28, 5.944, 10.685], [4.547, 3.883, 12.361], [4.141, 7.472, 10.267], [5.818, 1.536, 5.607], [7.659, 10.104, 5.493], [1.819, 3.884, 8.209], [4.148, 8.184, 6.157], [5.887, 1.155, 8.808], [1.2, 8.951, 6.217], [4.926, 4.071, 6.054], [9.696, 1.158, 8.549], [5.078, 9.391, 5.567], [0.176, 4.931, 10.278], [6.116, 4.139, 12.002], [1.77, 10.483, 6.229], [5.759, 2.565, 8.017], [4.142, 8.009, 19.872], [3.952, 2.623, 24.196], [-0.048, 9.627, 22.607], [7.255, 3.039, 15.144], [8.904, 6.231, 18.679], [7.69, 0.78, 19.262], [6.618, 7.873, 23.093], [1.464, 5.973, 15.573], [3.955, 6.122, 24.194], [2.809, 0.874, 24.617], [9.09, 9.702, 18.771], [5.251, 7.872, 24.565], [5.842, 4.257, 20.119], [-0.046, 6.125, 22.607], [5.203, 9.626, 22.609], [9.184, 0.867, 20.677], [-0.001, 4.373, 24.562], [7.728, 2.623, 22.804], [7.731, 6.124, 22.802], [5.097, 6.232, 20.438], [3.74, 4.571, 17.895], [9.088, 7.987, 20.604], [3.122, 5.772, 20.007], [5.214, 9.689, 20.532], [8.824, 1.195, 17.214], [1.194, 0.824, 20.948], [8.059, 4.374, 24.615], [2.321, 7.717, 19.167], [5.2, 2.625, 22.608], [2.811, 7.874, 24.616], [0.565, 2.657, 19.08], [1.124, 7.843, 20.947], [-0.051, 2.622, 22.604], [9.204, 2.622, 24.192], [2.808, 4.374, 24.62], [0.856, 6.144, 18.887], [5.25, 4.372, 24.565], [9.207, 9.622, 24.195], [6.468, 9.621, 18.968], [9.203, 6.122, 24.192], [0.002, 0.874, 24.564], [4.937, 3.058, 18.593], [1.367, 4.374, 23.091], [2.481, 9.624, 22.805], [2.212, 1.063, 19.108], [5.203, 6.123, 22.608], [0.298, 9.89, 15.73], [6.372, 7.829, 20.995], [1.321, 4.255, 17.336], [8.061, 0.875, 24.62], [3.954, 9.624, 24.194], [6.617, 0.874, 23.094], [3.751, 1.714, 17.726], [-0.086, 9.678, 20.465], [7.656, 7.965, 19.015], [6.493, 0.774, 20.922], [2.478, 2.624, 22.806], [2.481, 6.122, 22.805], [3.13, 1.14, 15.812], [5.251, 0.875, 24.566], [1.367, 0.873, 23.09], [9.069, 9.563, 16.672], [1.392, 9.575, 18.993], [7.729, 9.624, 22.811], [1.369, 7.874, 23.091], [6.302, 1.575, 17.864], [8.06, 7.871, 24.619], [0.001, 7.875, 24.563], [6.616, 4.374, 23.091], [6.45, 6.308, 18.941], [10.102, 6.269, 20.534], [9.811, 2.808, 20.642], [8.244, 5.714, 15.692], [6.653, 5.047, 13.276], [1.448, 1.256, 17.131], [5.124, 1.182, 15.344], [3.135, 2.971, 19.814], [-0.222, 5.817, 16.906], [2.099, 1.228, 14.143], [6.437, 4.13, 17.444], [-0.097, 2.461, 16.871], [3.09, 5.031, 16.102], [-0.111, 7.798, 16.879], [7.692, 4.634, 18.794], [8.061, 2.792, 19.449], [1.149, 8.079, 14.047], [9.204, 4.1, 17.538], [7.772, 8.162, 17.083], [0.937, 4.416, 20.906], [8.822, 4.681, 20.674], [1.54, 8.468, 15.83], [3.099, 3.376, 15.486], [2.015, 4.352, 19.209], [3.771, 0.274, 19.956], [10.153, 6.777, 12.299], [6.739, 4.87, 15.182], [7.657, 10.387, 15.382], [2.623, 7.454, 17.26], [6.808, 1.382, 15.992]]}, "run_times": ["melt and quench of 2 cells with the learned potential PET-MAD, 64 runs (171 atoms): 4,089 to 6,558 s each on 4 vCPUs (AMD EPYC).", "r²SCAN relaxation, 128 runs (171 atoms): 105 to 1,025 s each on 16 vCPUs (AMD EPYC, Intel Xeon).", "HSE06 single point, 4 runs (171 atoms): 503 to 756 s each on 16 vCPUs (AMD EPYC)."]}